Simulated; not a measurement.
{"formula": "C2H6CuISe", "space_group": "P2_1/c", "property": "Bader charges", "method": {"name": "r²SCAN+rVV10, with Bader's analysis of the density", "program": "our DFT code", "known_error": "In our tests on over 100 crystals, our DFT code's and VASP's mean charges of an element differed by 0.01 e in the median, and by about 0.3 e at most, in perchlorates, where our DFT code's match a calculation with all the electrons."}, "notes": ["A Bader charge is not an oxidation state: in a salt it's usually smaller, and in an alloy it also counts how the atoms share the space.", "Our own script averages the atoms' charges, and gives any maximum of the density on a bond between two like atoms of a non-metal or metalloid to those atoms.", "The values leave out spin–orbit coupling.", "The remaining notes are on the crystal's structure and ground state.", "r²SCAN binds monovalent Cu in halides too weakly against divalent Cu and the metal, by 0.3 to 0.5 eV for each Cu atom in our tests against measurement. So it makes the real CuCl, CuBr and CuI unstable, and halides with less Cu too stable.", "r²SCAN+rVV10 puts Cu's and Ag's filled d levels too high, so such a compound's gap is typically 0.6 to 1.1 eV too narrow, and can close."], "structure": {"cell": {"a": 7.594, "b": 7.024, "c": 10.885, "beta": 91.45}, "sites": [["Cu", "4e", 0.0037, 0.0457, 0.3814], ["C", "4e", 0.212, 0.6233, 0.381], ["C", "4e", 0.3543, 0.638, 0.6958], ["H", "4e", 0.1003, 0.5787, 0.4345], ["H", "4e", 0.2741, 0.5012, 0.3384], ["H", "4e", 0.3049, 0.7058, 0.4371], ["H", "4e", 0.337, 0.5271, 0.6268], ["H", "4e", 0.4171, 0.7363, 0.1581], ["H", "4e", 0.4266, 0.5834, 0.7761], ["Se", "4e", 0.1208, 0.7095, 0.7514], ["I", "4e", 0.2606, 0.1426, 0.5281]], "relaxed_in": "r²SCAN+rVV10", "starting_structure": "a calculated one from the Materials Project"}, "values": {"mean_charges_e": {"Cu": 0.36, "C": -0.24, "H": 0.07, "Se": 0.2, "I": -0.49}, "mean_basin_volumes_Å3": {"Cu": 15.3, "C": 11.4, "H": 6.4, "Se": 22.6, "I": 45.7}}, "ground_state": {"method": "r²SCAN+rVV10", "program": "our DFT code", "energy_above_hull_meV_per_atom": 60, "magnetic_order": "none"}, "run_times": {"this_property": ["Our DFT code, r²SCAN+rVV10 single point with Bader charges (44 atoms, 72 k-points): 36 s on 16 vCPUs (AMD EPYC)."]}}